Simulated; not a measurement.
{"material": "amorphous SiO₂/largely crystalline HfO₂ with an oxide layer of U, at 10.9×10¹⁴ cations/cm²", "family": "thinner and thicker dipole layers between amorphous silica and largely crystalline hafnia", "design": {"dopant": "U", "codopant": null, "share": 50, "cations": 12}, "added_cations_1e14_per_cm2": {"U": 10.88}, "method": "Learned potentials made this structure. NEP89 quenched the two films, and PET-MAD relaxed them, and then, with every mass set to 25 u, melted the middle of the stack at 5000 K, held it at 3200 K for 4.5 ps, cooled it to 1400 K in 9 ps and then to 100 K, and relaxed it. r²SCAN at 500 eV (PAW, Γ point, dipole correction) then relaxed it for up to 12 steps, towards 0.12 eV/Å. Atoms tagged 0 stayed where the potentials put them, and those tagged 2 moved as one body. The undoped stacks' and crystalline oxides' values were calculated beforehand in the DFT code, with the same PAW files. A threshold shift is the vacuum step of a blank, which is the same stack with a layer of HfO₂, less this stack's. The blank's layer has as many cations as this one. What HSE06 adds to the blank is taken from a blank with eight. No cell was tested for whether bonds still join the silica to the hafnia.", "check_against_measurements": "At this dose the method failed its check. With La, Al and Y, mean shifts from the blank were 0.37 V off, where predicting no shift gives 0.29, though the three came out in the measured order. From the stack with no layer, which wasn't the check's zero, they were 0.20 V off. The measured values were interpolated or scaled from other doses, and the other elements and quantities are unchecked at this one. No measured shift was compared for U.", "limits": "There is no silicon channel, gate metal or fixed charge, and the layer was put at the interface by hand. The potentials have no explicit long-range electrostatics. PET-MAD's energies favour large dipoles more than r²SCAN's do, so it probably exaggerates differences between layers. The slab's free faces can set its gap. The melt's height is fixed by an assumed volume for each oxide, which the added thickness mostly repeats.", "note": "This is one small glass. Its step scatters from glass to glass by 0.6 to 1.2 V, depending on the layer, so only the mean of many is a prediction. A state's shares are as the DFT code divides it among the atoms, and another division would give other shares.", "zero_of_the_shifts": "The blank only adds HfO₂ to HfO₂, which should shift nothing, yet its vacuum step lies 0.41 ± 0.05 V from that of the stack with no layer, for an unknown cause. So the zero of these shifts is unsure by about that much, and those from the blank were mostly more negative than the measured ones. This layer's mean shift is negative from the blank and positive from the stack with no layer, so the calculation doesn't show which way it moves a threshold.", "threshold_shift_of_all_cells_V": {"mean": -0.301, "standard_error": 0.068, "cells": 117, "mean_from_the_stack_with_no_layer": 0.096}, "r2SCAN": {"vacuum_step_hafnia_less_silica_eV": -2.331, "slab_gap_eV": 0.845, "highest_filled_state_shares": {"O": 0.74, "Si": 0.01, "Hf": 0.0, "U": 0.25}, "lowest_empty_state_shares": {"O": 0.09, "Si": 0.0, "Hf": 0.0, "U": 0.9}, "threshold_shift_V": 1.046, "largest_force_left_eV_per_angstrom": 2.384, "dopants": {"U": {"effective_coordination_number": 4.18, "oxygen_bond_angstrom": 2.006, "share_of_its_oxygens_on_Si": 0.17, "share_of_its_oxygens_on_Hf": 0.35}}, "Si_O_Si_bridges": 43, "oxygens_on_one_Si": 10, "O_O_bonds": 0}, "structure_from_the_learned_potentials": {"cell_angstrom": [10.5, 10.5, 33.0], "elements": "O O Si Si Si Si O Si O O O Si O O O O O O O O Si Si Si Si O O O O O O O Si O O O O O O Si O Si O O O Si Si Si Si O O Si Si Si O O O Si O O O O O O Si Si Si O O O O O O Hf O O O Hf O Hf O O Hf Hf O Hf O O O O Hf O Hf Hf O O O O O O O O O O O O O O O O Hf O O Hf Hf O Hf O O O O Hf Hf Hf O Hf Hf Hf Hf O O O O O O Hf O O O O Hf Hf O O Hf O O O U O U U O O U O O O O O O O U O U O U O U O O O O O O O O O U U O O O O O O U O O U O O O", "tags": "010000111110011101010010010000100010011011011011111011111011000100110000112111222221222122211122112221212111111212222112121212211211222112112121111111111111111111111111111111111111111111111111", "positions_angstrom": [[1.488, 1.186, 7.106], [3.747, 1.437, 10.137], [5.208, 3.607, 6.45], [2.001, 6.512, 8.671], [0.108, 1.765, 7.8], [2.524, 10.424, 6.88], [4.455, 3.512, 15.281], [9.6, 1.647, 10.676], [5.991, 4.269, 12.707], [5.162, 1.404, 12.34], [0.102, 4.489, 16.303], [10.142, 4.735, 8.1], [2.964, 9.984, 8.399], [1.632, 9.556, 10.705], [6.979, 9.308, 11.059], [4.099, 0.83, 14.714], [0.076, 7.246, 5.306], [9.561, 9.051, 10.512], [6.92, 10.474, 6.318], [3.136, 8.251, 12.366], [5.449, 0.636, 6.652], [6.545, 5.991, 6.592], [4.208, 7.331, 13.152], [3.738, 6.014, 6.315], [5.057, 3.62, 8.066], [6.838, 3.877, 9.946], [7.717, 6.801, 5.836], [5.443, 2.107, 5.973], [2.614, 6.814, 5.482], [1.752, 9.341, 5.948], [2.455, 7.211, 10.038], [5.653, 4.68, 9.13], [9.348, 0.839, 7.291], [1.266, 7.563, 7.675], [0.351, 2.016, 19.165], [9.539, 5.99, 7.28], [3.376, 6.123, 7.9], [4.27, 9.355, 10.298], [8.259, 4.289, 10.619], [9.103, 8.836, 6.421], [5.457, 0.872, 13.833], [0.149, 1.784, 9.416], [10.342, 3.314, 7.32], [9.07, 3.022, 11.275], [4.607, 4.633, 11.942], [9.23, 7.217, 6.236], [3.7, 1.793, 11.733], [6.758, 8.853, 12.606], [4.721, 5.16, 10.362], [9.166, 4.635, 9.339], [5.881, 2.911, 15.749], [4.172, 0.146, 9.277], [2.914, 8.576, 10.808], [5.665, 7.675, 12.535], [10.338, 0.7, 11.777], [8.98, 8.757, 16.164], [0.23, 9.648, 11.458], [7.96, 9.428, 8.516], [2.581, 0.965, 12.542], [8.291, 0.862, 10.152], [6.523, 4.466, 6.024], [3.907, 4.44, 5.887], [3.986, 0.092, 6.133], [8.159, 9.754, 10.073], [1.427, 7.761, 6.058], [8.323, 10.082, 7.089], [6.21, 9.974, 13.635], [3.556, 3.393, 11.879], [5.176, 6.732, 6.125], [1.083, 5.178, 8.711], [6.45, 5.825, 8.242], [5.37, 0.556, 8.272], [7.47, 9.877, 23.395], [8.781, 9.942, 20.046], [7.518, 4.258, 25.871], [5.101, 4.228, 21.486], [4.34, 7.776, 23.616], [2.476, 0.153, 19.625], [7.519, 8.039, 27.25], [0.523, 6.792, 25.669], [4.019, 4.263, 25.881], [5.769, 5.374, 26.155], [4.017, 8.041, 27.256], [2.201, 4.453, 21.497], [5.769, 0.13, 26.163], [0.519, 4.262, 25.881], [9.268, 1.493, 27.643], [2.625, 2.606, 23.128], [2.268, 1.498, 27.65], [4.018, 2.794, 27.274], [5.769, 1.495, 27.641], [0.489, 4.741, 22.887], [5.383, 6.024, 20.586], [5.132, 2.722, 23.531], [2.269, 9.19, 27.687], [2.268, 3.942, 27.694], [3.882, 5.798, 12.804], [5.776, 0.139, 24.099], [9.265, 3.938, 27.692], [0.521, 9.516, 25.871], [4.011, 1.544, 25.688], [4.055, 6.429, 22.272], [2.267, 6.747, 27.634], [2.194, 5.195, 24.059], [7.517, 1.54, 25.685], [2.216, 9.787, 15.591], [5.565, 10.482, 19.345], [9.486, 5.725, 24.004], [8.118, 1.728, 18.178], [7.021, 3.609, 18.2], [7.666, 4.26, 22.765], [4.006, 6.792, 25.67], [7.313, 0.746, 19.758], [0.52, 8.04, 27.255], [5.771, 9.186, 27.682], [2.269, 0.136, 26.168], [7.519, 9.513, 25.864], [10.2, 3.047, 23.423], [3.688, 2.874, 19.341], [4.017, 9.517, 25.871], [3.958, 0.961, 23.385], [0.518, 2.793, 27.275], [3.845, 4.364, 23.155], [9.27, 6.743, 27.622], [0.509, 1.336, 23.533], [9.268, 5.374, 26.154], [2.268, 5.38, 26.159], [7.517, 6.207, 23.418], [1.496, 2.727, 14.264], [5.772, 3.94, 27.693], [5.633, 5.564, 24.061], [2.158, 0.243, 24.087], [5.767, 6.746, 27.621], [0.52, 1.545, 25.688], [7.518, 2.791, 27.271], [2.171, 8.181, 20.302], [9.368, 0.149, 24.003], [9.267, 9.183, 27.68], [5.484, 2.484, 17.308], [6.55, 2.88, 22.141], [9.27, 0.13, 26.164], [0.75, 6.771, 22.221], [7.517, 6.786, 25.667], [8.731, 5.694, 20.01], [3.992, 9.413, 22.48], [4.032, 7.664, 14.739], [10.021, 7.16, 19.716], [0.344, 8.043, 23.675], [3.624, 5.956, 19.622], [1.654, 6.043, 19.825], [3.952, 9.449, 20.103], [8.175, 8.427, 13.224], [0.978, 1.451, 21.491], [10.144, 2.466, 17.537], [7.084, 3.972, 16.11], [10.085, 4.768, 21.049], [1.58, 4.318, 18.828], [1.224, 7.36, 15.22], [1.554, 6.919, 18.023], [0.314, 8.75, 12.83], [8.942, 4.248, 18.502], [3.364, 3.829, 17.086], [6.728, 5.363, 19.205], [0.256, 9.413, 19.924], [2.2, 8.076, 24.003], [1.972, 0.931, 14.637], [2.529, 5.329, 15.866], [2.746, 7.641, 16.368], [8.874, 8.157, 23.371], [3.794, 8.402, 17.76], [4.035, 1.22, 21.388], [0.324, 9.441, 21.863], [6.833, 2.698, 20.119], [9.537, 2.226, 15.907], [8.172, 5.44, 11.733], [10.494, 0.137, 14.623], [6.352, 8.124, 23.413], [9.81, 8.643, 14.571], [2.398, 2.35, 20.539], [7.382, 6.473, 21.402], [6.46, 1.84, 14.693], [2.079, 2.363, 16.848], [0.325, 9.688, 18.152], [4.589, 5.107, 17.47], [9.432, 6.412, 14.547], [0.628, 4.985, 14.6], [1.104, 5.373, 12.949], [9.079, 3.962, 13.83], [7.656, 5.161, 13.847], [5.262, 8.085, 20.39], [6.5, 6.319, 14.55], [7.254, 0.785, 21.928]]}, "structure_after_r2SCAN": {"cell_angstrom": [10.5, 10.5, 33.0], "elements": "O O Si Si Si Si O Si O O O Si O O O O O O O O Si Si Si Si O O O O O O O Si O O O O O O Si O Si O O O Si Si Si Si O O Si Si Si O O O Si O O O O O O Si Si Si O O O O O O Hf O O O Hf O Hf O O Hf Hf O Hf O O O O Hf O Hf Hf O O O O O O O O O O O O O O O O Hf O O Hf Hf O Hf O O O O Hf Hf Hf O Hf Hf Hf Hf O O O O O O Hf O O O O Hf Hf O O Hf O O O U O U U O O U O O O O O O O U O U O U O U O O O O O O O O O U U O O O O O O U O O U O O O", "tags": "010000111110011101010010010000100010011011011011111011111011000100110000112111222221222122211122112221212111111212222112121212211211222112112121111111111111111111111111111111111111111111111111", "positions_angstrom": [[1.488, 1.186, 7.106], [3.748, 1.372, 10.229], [5.208, 3.607, 6.45], [2.001, 6.512, 8.671], [0.108, 1.765, 7.8], [2.524, 10.424, 6.88], [4.877, 3.315, 15.299], [9.567, 1.57, 10.67], [5.981, 4.35, 12.722], [5.088, 1.414, 12.512], [0.25, 4.58, 16.204], [10.142, 4.735, 8.1], [2.964, 9.984, 8.399], [1.795, 9.563, 10.742], [7.075, 9.02, 11.067], [3.97, 0.588, 14.801], [0.076, 7.246, 5.306], [9.668, 8.998, 10.41], [6.92, 10.474, 6.318], [3.445, 8.25, 12.311], [5.449, 0.636, 6.652], [6.545, 5.991, 6.592], [4.341, 7.246, 13.197], [3.738, 6.014, 6.315], [5.057, 3.62, 8.066], [6.82, 3.85, 9.958], [7.717, 6.801, 5.836], [5.443, 2.107, 5.973], [2.614, 6.814, 5.482], [1.752, 9.341, 5.948], [2.478, 7.192, 10.053], [5.653, 4.68, 9.13], [9.348, 0.839, 7.291], [1.266, 7.563, 7.675], [0.701, 1.701, 19.11], [9.539, 5.99, 7.28], [3.376, 6.123, 7.9], [4.381, 9.308, 10.214], [8.262, 4.211, 10.59], [9.103, 8.836, 6.421], [5.339, 0.621, 13.898], [0.091, 1.758, 9.414], [10.342, 3.314, 7.32], [9.023, 2.943, 11.279], [4.589, 4.645, 11.934], [9.23, 7.217, 6.236], [3.68, 1.798, 11.797], [6.82, 8.682, 12.63], [4.742, 5.196, 10.376], [9.167, 4.606, 9.343], [6.256, 2.565, 15.779], [4.172, 0.146, 9.277], [3.049, 8.536, 10.773], [5.954, 7.27, 12.731], [10.39, 0.623, 11.698], [9.344, 8.757, 16.074], [0.33, 9.602, 11.357], [7.96, 9.428, 8.516], [2.504, 1.063, 12.652], [8.238, 0.74, 10.276], [6.523, 4.466, 6.024], [3.907, 4.44, 5.887], [3.986, 0.092, 6.133], [8.197, 9.634, 10.077], [1.427, 7.761, 6.058], [8.323, 10.082, 7.089], [5.885, 9.682, 13.473], [3.567, 3.399, 11.852], [5.176, 6.732, 6.125], [1.083, 5.178, 8.711], [6.45, 5.825, 8.242], [5.37, 0.556, 8.272], [7.535, 9.942, 23.309], [8.972, 10.064, 19.915], [7.601, 4.329, 25.832], [5.213, 4.302, 21.41], [4.424, 7.811, 23.574], [2.675, 0.189, 19.529], [7.602, 8.11, 27.21], [0.607, 6.864, 25.629], [4.102, 4.335, 25.841], [5.852, 5.446, 26.115], [4.1, 8.113, 27.216], [2.307, 4.636, 21.439], [5.852, 0.202, 26.123], [0.602, 4.334, 25.841], [9.352, 1.564, 27.603], [2.798, 2.704, 22.935], [2.351, 1.569, 27.61], [4.102, 2.865, 27.234], [5.852, 1.566, 27.601], [0.568, 4.819, 22.903], [5.472, 6.079, 20.472], [5.272, 2.776, 23.433], [2.352, 9.262, 27.647], [2.352, 4.014, 27.654], [3.828, 5.756, 12.855], [5.884, 0.225, 24.044], [9.348, 4.01, 27.652], [0.605, 9.588, 25.831], [4.094, 1.616, 25.648], [4.165, 6.512, 22.172], [2.35, 6.819, 27.594], [2.313, 5.241, 24.015], [7.6, 1.612, 25.646], [1.839, 9.517, 15.59], [5.764, 10.499, 19.306], [9.575, 5.783, 23.97], [8.517, 1.997, 18.194], [7.198, 3.787, 18.114], [7.776, 4.342, 22.654], [4.09, 6.864, 25.63], [7.521, 0.885, 19.582], [0.604, 8.111, 27.215], [5.854, 9.257, 27.642], [2.352, 0.207, 26.128], [7.602, 9.584, 25.824], [10.355, 3.085, 23.396], [3.818, 2.882, 19.369], [4.1, 9.589, 25.831], [4.069, 1.032, 23.314], [0.602, 2.864, 27.235], [3.999, 4.439, 23.091], [9.353, 6.814, 27.583], [0.545, 1.329, 23.48], [9.352, 5.445, 26.115], [2.351, 5.452, 26.119], [7.596, 6.282, 23.389], [1.749, 2.903, 14.288], [5.855, 4.011, 27.653], [5.704, 5.625, 24.015], [2.252, 0.355, 24.038], [5.85, 6.817, 27.581], [0.604, 1.616, 25.648], [7.602, 2.862, 27.231], [2.367, 8.28, 20.248], [9.415, 0.202, 23.969], [9.35, 9.255, 27.64], [5.856, 2.21, 17.352], [6.673, 2.953, 22.016], [9.353, 0.201, 26.124], [0.869, 6.882, 22.243], [7.6, 6.858, 25.627], [8.856, 5.905, 20.092], [4.128, 9.47, 22.443], [4.111, 7.644, 14.751], [10.164, 7.357, 19.851], [0.43, 8.156, 23.654], [3.754, 5.849, 19.43], [1.788, 6.021, 19.888], [4.126, 9.528, 20.059], [8.242, 8.57, 13.368], [1.071, 1.464, 21.481], [10.525, 2.974, 17.72], [7.481, 3.602, 16.033], [10.241, 4.887, 21.046], [1.493, 4.063, 18.973], [1.344, 7.054, 15.047], [1.506, 6.689, 18.167], [0.419, 8.606, 12.676], [9.135, 4.532, 18.502], [3.885, 3.767, 17.095], [6.971, 5.52, 19.276], [0.441, 9.514, 19.907], [2.284, 8.167, 23.973], [1.884, 1.008, 14.695], [3.061, 5.516, 16.381], [2.694, 7.711, 16.305], [8.952, 8.213, 23.362], [3.734, 8.463, 17.678], [4.118, 1.21, 21.292], [0.428, 9.567, 21.92], [6.964, 2.806, 20.004], [10.488, 1.868, 16.132], [8.21, 5.382, 11.722], [10.659, 0.272, 14.185], [6.419, 8.188, 23.411], [10.078, 8.605, 14.465], [2.437, 2.338, 20.456], [7.474, 6.64, 21.442], [6.526, 1.319, 14.79], [2.446, 2.503, 16.824], [0.658, 9.378, 18.146], [5.461, 4.698, 17.618], [9.482, 6.457, 14.336], [0.555, 4.925, 14.338], [0.905, 5.188, 12.623], [9.139, 4.024, 13.881], [7.606, 5.345, 13.732], [5.406, 8.128, 20.27], [6.708, 6.174, 15.105], [7.374, 0.843, 21.808]]}, "run_times": ["melt and quench of 2 cells with the learned potential PET-MAD, 64 runs (192 atoms): 3,184 to 7,906 s each on 4 vCPUs (AMD EPYC, Intel Xeon).", "r²SCAN relaxation, 128 runs (192 atoms): 1,016 to 10,690 s each on 16 vCPUs (AMD EPYC, Intel Xeon).", "HSE06 single point, 4 runs (192 atoms): 844 to 1,442 s each on 16 vCPUs (AMD EPYC)."]}